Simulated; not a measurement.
{"material": "amorphous SiO₂/largely crystalline HfO₂ with an oxide layer of 75% Po and 25% In", "family": "dipole layers between amorphous silica and largely crystalline hafnia", "design": {"dopant": "Po", "codopant": "In", "share": 25}, "added_cations_1e14_per_cm2": {"In": 1.81, "Po": 5.44}, "method": "Learned potentials made this structure. NEP89 quenched the two films, and PET-MAD relaxed them, and then, with every mass set to 25 u, melted the middle of the stack at 5000 K, held it at 3200 K for 4.5 ps, cooled it to 1400 K in 9 ps and then to 100 K, and relaxed it. r²SCAN at 500 eV (PAW, Γ point, dipole correction) then relaxed it for up to 12 steps, towards 0.12 eV/Å. Atoms tagged 0 stayed where the potentials put them, and those tagged 2 moved as one body. The undoped stacks' and crystalline oxides' values were calculated beforehand in the DFT code, with the same PAW files. A threshold shift is the vacuum step of a blank, which is the same stack with a layer of HfO₂, less this stack's.", "check_against_measurements": "This method missed its check: for six elements, differences between mean shifts were 0.32 V off, where 0.25 was allowed and predicting no change gives 0.44. That supports a large change's direction, and not its size. The other quantities are unchecked. No measured shift was compared for In. No measured shift was compared for Po.", "limits": "There is no silicon channel, gate metal or fixed charge, and the layer was put at the interface by hand. The potentials have no explicit long-range electrostatics. PET-MAD's energies favour large dipoles more than r²SCAN's do, so it probably exaggerates differences between layers. The slab's free faces can set its gap. The melt's height is fixed by an assumed volume for each oxide, which the added thickness mostly repeats.", "note": "This is one small glass. Its step scatters from glass to glass by 0.6 to 1.2 V, depending on the layer, so only the mean of many is a prediction. A state's shares are as the DFT code divides it among the atoms, and another division would give other shares.", "zero_of_the_shifts": "The blank only adds HfO₂ to HfO₂, which should shift nothing, yet its vacuum step lies 0.26 ± 0.05 V from that of the stack with no layer, for an unknown cause. So the zero of these shifts is unsure by about that much, and those from the blank were mostly more negative than the measured ones.", "threshold_shift_of_all_cells_V": {"mean": -0.716, "standard_error": 0.068, "cells": 125, "mean_from_the_stack_with_no_layer": -0.455}, "r2SCAN": {"vacuum_step_hafnia_less_silica_eV": -0.089, "slab_gap_eV": 2.401, "highest_filled_state_shares": {"Si": 0.0, "O": 0.95, "Hf": 0.05, "Po": 0.0, "In": 0.0}, "lowest_empty_state_shares": {"Si": 0.01, "O": 0.45, "Hf": 0.01, "Po": 0.52, "In": 0.0}, "threshold_shift_V": -1.932, "largest_force_left_eV_per_angstrom": 0.084, "dopants": {"In": {"effective_coordination_number": 5.07, "oxygen_bond_angstrom": 2.139, "share_of_its_oxygens_on_Si": 0.67, "share_of_its_oxygens_on_Hf": 0.5}, "Po": {"effective_coordination_number": 4.15, "oxygen_bond_angstrom": 2.131, "share_of_its_oxygens_on_Si": 0.4, "share_of_its_oxygens_on_Hf": 0.52}}, "Si_O_Si_bridges": 41, "oxygens_on_one_Si": 15, "O_O_bonds": 0}, "structure_from_the_learned_potentials": {"cell_angstrom": [10.5, 10.5, 30.0], "elements": "Si O Si O Si O Si Si O O O Si O Si O O O Si O O O O Si O Si O O O O Si O O O O O O Si Si Si Si Si O O O O O Si O O O O O O O O O Si O O O Si Si O O O Si O Si O O Si Si O O Hf Hf O O Hf O Hf O O O O Hf Hf O Hf O Hf O O Hf O O O O O Hf O Hf O O O O Hf O O O O Hf O O Hf O O Hf Hf O O Hf O Hf Hf O Hf O O O Hf O O O Hf O O O O O O Hf Hf O O O O O Po O Po O O Po O O O O O In Po O In O Po Po O", "tags": "01010000111111011111110110011001001011101000011110000010000101001101001012122112212112211222111221112121111122121111221112221212122122122212122211111111111111111111111", "positions_angstrom": [[3.743, 9.258, 7.553], [3.579, 3.278, 11.181], [0.996, 9.025, 6.712], [4.21, 0.83, 10.576], [5.669, 6.847, 7.719], [3.729, 0.395, 7.767], [1.188, 6.043, 6.392], [9.689, 3.949, 6.161], [4.62, 9.144, 11.777], [5.497, 9.564, 14.225], [10.3, 0.961, 13.198], [8.717, 0.949, 9.56], [10.02, 8.934, 11.923], [0.1, 4.89, 11.892], [6.398, 7.084, 9.144], [1.785, 8.725, 19.952], [4.772, 2.286, 13.558], [5.509, 5.98, 11.974], [0.07, 4.629, 10.28], [8.572, 9.931, 10.034], [5.442, 4.712, 12.969], [10.222, 3.485, 12.623], [3.985, 4.706, 6.514], [4.299, 10.111, 18.701], [0.262, 9.592, 16.103], [5.349, 4.508, 5.588], [6.988, 3.467, 7.422], [9.141, 1.826, 10.86], [1.327, 1.936, 11.349], [10.188, 5.199, 8.827], [9.614, 4.097, 7.788], [7.31, 9.608, 12.398], [8.946, 6.193, 9.111], [3.477, 3.138, 6.752], [2.867, 0.358, 12.87], [4.702, 2.614, 8.834], [5.973, 3.161, 12.863], [2.454, 6.623, 11.774], [4.709, 2.359, 10.426], [4.295, 1.884, 7.449], [10.324, 2.002, 11.951], [2.595, 9.152, 6.404], [4.532, 5.652, 7.764], [8.241, 4.316, 5.456], [0.747, 9.041, 8.322], [3.797, 8.146, 16.037], [8.543, 9.075, 11.408], [4.008, 6.291, 11.401], [9.596, 5.93, 12.569], [8.18, 1.117, 6.417], [0.695, 7.567, 6.045], [9.844, 1.242, 8.427], [0.072, 10.287, 6.224], [0.232, 5.026, 5.575], [2.046, 9.702, 10.827], [2.716, 5.594, 5.989], [6.854, 4.629, 6.27], [5.634, 1.477, 6.637], [7.288, 1.22, 8.828], [6.062, 2.648, 11.285], [9.772, 1.103, 6.775], [5.867, 8.911, 12.821], [5.046, 8.304, 7.217], [3.22, 8.6, 8.946], [6.722, 5.492, 10.957], [7.616, 6.514, 10.015], [6.85, 6.189, 6.78], [1.756, 8.615, 9.605], [0.929, 5.877, 8.003], [10.278, 2.436, 5.977], [3.482, 10.229, 11.46], [7.044, 1.832, 7.332], [1.922, 1.35, 19.768], [3.084, 3.121, 22.532], [5.479, 1.347, 19.173], [1.835, 6.613, 24.118], [5.938, 4.868, 24.542], [3.264, 1.085, 15.782], [3.11, 10.05, 20.369], [0.688, 4.864, 24.544], [1.835, 3.116, 24.118], [4.274, 1.405, 20.848], [8.333, 3.115, 22.532], [9.226, 1.382, 20.944], [9.531, 4.849, 20.968], [9.747, 8.363, 23.014], [7.085, 3.116, 24.119], [5.575, 4.604, 17.184], [2.924, 3.225, 20.385], [0.691, 8.364, 24.538], [4.497, 8.368, 23.014], [5.612, 10.117, 22.728], [4.417, 4.559, 20.808], [5.736, 4.88, 19.246], [9.808, 10.357, 18.96], [0.69, 1.366, 24.541], [8.332, 6.619, 22.532], [1.695, 4.489, 19.5], [1.402, 9.031, 15.054], [5.746, 8.235, 19.319], [3.131, 4.869, 24.49], [8.49, 6.518, 20.279], [0.361, 6.612, 22.728], [4.5, 8.627, 20.872], [3.845, 5.752, 15.17], [5.487, 1.67, 17.139], [8.499, 10.082, 20.415], [9.577, 8.368, 20.861], [0.363, 3.116, 22.728], [3.082, 10.115, 22.53], [4.785, 6.589, 18.478], [9.748, 4.864, 23.015], [1.605, 6.252, 16.817], [6.462, 6.608, 20.332], [0.69, 1.346, 18.165], [9.628, 4.866, 15.453], [8.382, 1.369, 24.49], [1.834, 10.114, 24.115], [2.411, 7.093, 15.2], [9.84, 2.741, 18.704], [1.253, 9.883, 17.47], [9.748, 1.366, 23.014], [5.94, 1.366, 24.543], [7.084, 6.617, 24.117], [8.61, 3.225, 20.229], [3.132, 8.366, 24.489], [0.212, 8.525, 18.879], [3.132, 1.368, 24.483], [6.672, 2.81, 19.821], [8.379, 4.867, 24.487], [4.497, 4.867, 23.015], [10.198, 6.54, 18.957], [8.383, 8.366, 24.49], [8.332, 10.117, 22.533], [5.231, 6.469, 16.461], [5.611, 3.116, 22.73], [3.082, 6.616, 22.532], [5.94, 8.369, 24.541], [9.493, 9.449, 14.766], [0.359, 10.115, 22.728], [7.947, 8.191, 18.975], [4.5, 1.366, 23.012], [7.086, 10.116, 24.119], [5.611, 6.618, 22.727], [7.372, 3.117, 13.669], [5.951, 8.383, 17.244], [5.992, 7.278, 12.84], [9.997, 8.338, 16.888], [4.819, 10.09, 16.155], [7.812, 4.917, 19.143], [3.874, 2.937, 16.59], [7.372, 10.32, 16.227], [6.656, 10.311, 19.772], [2.729, 2.518, 12.881], [10.224, 0.743, 16.214], [2.276, 7.582, 13.086], [8.034, 7.624, 11.039], [1.63, 7.23, 10.467], [7.151, 6.648, 15.686], [0.942, 9.59, 13.115], [8.238, 5.257, 14.198], [1.682, 5.228, 12.196], [7.957, 8.325, 16.703], [1.743, 2.868, 17.208], [0.504, 4.878, 17.877], [8.58, 0.758, 14.872], [4.12, 3.04, 18.733]]}, "structure_after_r2SCAN": {"cell_angstrom": [10.5, 10.5, 30.0], "elements": "Si O Si O Si O Si Si O O O Si O Si O O O Si O O O O Si O Si O O O O Si O O O O O O Si Si Si Si Si O O O O O Si O O O O O O O O O Si O O O Si Si O O O Si O Si O O Si Si O O Hf Hf O O Hf O Hf O O O O Hf Hf O Hf O Hf O O Hf O O O O O Hf O Hf O O O O Hf O O O O Hf O O Hf O O Hf Hf O O Hf O Hf Hf O Hf O O O Hf O O O Hf O O O O O O Hf Hf O O O O O Po O Po O O Po O O O O O In Po O In O Po Po O", "tags": "01010000111111011111110110011001001011101000011110000010000101001101001012122112212112211222111221112121111122121111221112221212122122122212122211111111111111111111111", "positions_angstrom": [[3.743, 9.258, 7.553], [3.609, 3.211, 11.194], [0.996, 9.025, 6.712], [4.223, 0.763, 10.512], [5.669, 6.847, 7.719], [3.729, 0.395, 7.767], [1.188, 6.043, 6.392], [9.689, 3.949, 6.161], [4.653, 9.096, 11.763], [5.538, 9.344, 14.265], [10.475, 0.949, 13.148], [8.705, 0.863, 9.531], [10.038, 9.008, 11.723], [0.096, 4.85, 11.915], [6.398, 7.084, 9.144], [1.869, 8.756, 19.835], [4.734, 2.26, 13.565], [5.515, 5.9, 11.92], [0.038, 4.642, 10.292], [8.464, 9.824, 9.91], [5.474, 4.64, 12.917], [10.221, 3.404, 12.55], [3.985, 4.706, 6.514], [4.327, 10.164, 18.454], [0.397, 9.627, 16.013], [5.349, 4.508, 5.588], [6.988, 3.467, 7.422], [9.152, 1.661, 10.867], [1.38, 1.924, 11.233], [10.188, 5.199, 8.827], [9.614, 4.097, 7.788], [7.319, 9.545, 12.348], [8.946, 6.193, 9.111], [3.477, 3.138, 6.752], [2.921, 0.335, 12.828], [4.702, 2.614, 8.834], [5.959, 3.077, 12.85], [2.46, 6.556, 11.709], [4.717, 2.299, 10.414], [4.295, 1.884, 7.449], [10.396, 1.933, 11.865], [2.595, 9.152, 6.404], [4.532, 5.652, 7.764], [8.241, 4.316, 5.456], [0.747, 9.041, 8.322], [3.706, 8.138, 16.177], [8.515, 9.021, 11.323], [4.012, 6.214, 11.347], [9.656, 5.859, 12.731], [8.18, 1.117, 6.417], [0.695, 7.567, 6.045], [9.844, 1.242, 8.427], [0.072, 10.287, 6.224], [0.232, 5.026, 5.575], [2.067, 9.648, 10.836], [2.716, 5.594, 5.989], [6.854, 4.629, 6.27], [5.634, 1.477, 6.637], [7.288, 1.22, 8.828], [6.072, 2.541, 11.283], [9.772, 1.103, 6.775], [5.894, 8.824, 12.814], [5.046, 8.304, 7.217], [3.22, 8.6, 8.946], [6.714, 5.409, 10.882], [7.608, 6.472, 10.001], [6.85, 6.189, 6.78], [1.752, 8.588, 9.599], [0.929, 5.877, 8.003], [10.278, 2.436, 5.977], [3.521, 10.176, 11.436], [7.044, 1.832, 7.332], [1.987, 1.385, 19.617], [3.156, 3.174, 22.349], [5.548, 1.412, 18.966], [1.908, 6.666, 23.935], [6.011, 4.921, 24.359], [3.156, 1.142, 15.745], [3.175, 10.101, 20.214], [0.761, 4.917, 24.362], [1.908, 3.169, 23.935], [4.36, 1.451, 20.641], [8.406, 3.168, 22.349], [9.29, 1.429, 20.758], [9.607, 4.883, 20.771], [9.82, 8.417, 22.831], [7.158, 3.169, 23.936], [5.623, 4.681, 16.993], [2.997, 3.275, 20.233], [0.764, 8.417, 24.356], [4.57, 8.421, 22.831], [5.685, 10.17, 22.546], [4.502, 4.601, 20.599], [5.826, 4.94, 19.062], [9.874, 10.397, 18.792], [0.763, 1.419, 24.358], [8.405, 6.672, 22.349], [1.733, 4.484, 19.344], [1.523, 9.085, 14.94], [5.829, 8.274, 19.145], [3.204, 4.922, 24.307], [8.579, 6.558, 20.116], [0.434, 6.665, 22.546], [4.594, 8.709, 20.669], [3.987, 5.896, 14.938], [5.479, 1.67, 16.926], [8.547, 10.142, 20.24], [9.646, 8.431, 20.67], [0.436, 3.169, 22.545], [3.154, 10.168, 22.348], [4.862, 6.655, 18.306], [9.821, 4.917, 22.832], [1.557, 6.05, 16.459], [6.548, 6.662, 20.144], [0.74, 1.381, 18.047], [9.463, 4.408, 15.508], [8.455, 1.422, 24.307], [1.907, 10.167, 23.932], [2.46, 7.104, 15.097], [9.872, 2.777, 18.533], [1.373, 9.912, 17.374], [9.821, 1.42, 22.831], [6.012, 1.419, 24.361], [7.156, 6.67, 23.934], [8.653, 3.262, 20.086], [3.205, 8.419, 24.306], [0.29, 8.549, 18.777], [3.204, 1.421, 24.3], [6.725, 2.872, 19.595], [8.452, 4.92, 24.304], [4.57, 4.92, 22.832], [10.279, 6.584, 18.794], [8.456, 8.42, 24.307], [8.404, 10.171, 22.35], [5.314, 6.549, 16.302], [5.684, 3.17, 22.547], [3.155, 6.67, 22.349], [6.013, 8.422, 24.358], [9.573, 9.469, 14.647], [0.432, 10.168, 22.545], [8.018, 8.254, 18.799], [4.572, 1.419, 22.83], [7.158, 10.169, 23.936], [5.684, 6.671, 22.544], [7.353, 3.016, 13.654], [6.018, 8.485, 17.047], [6.019, 7.194, 12.758], [10.117, 8.365, 16.76], [4.665, 10.084, 16.149], [7.898, 4.964, 18.961], [3.847, 2.968, 16.448], [7.568, 10.456, 16.195], [6.714, 10.374, 19.554], [2.719, 2.426, 12.834], [10.38, 0.777, 16.078], [2.258, 7.564, 12.975], [8.078, 7.519, 11.073], [1.637, 7.173, 10.406], [7.307, 6.668, 15.582], [0.926, 9.519, 13.022], [8.22, 5.102, 14.238], [1.694, 5.172, 12.166], [8.056, 8.425, 16.572], [1.727, 2.963, 17.068], [0.482, 4.816, 17.751], [8.713, 0.806, 14.818], [4.148, 3.068, 18.537]]}, "run_times": ["melt and quench of 2 cells with the learned potential PET-MAD, 64 runs (167 atoms): 2,156 to 4,934 s each on 4 vCPUs (AMD EPYC, Intel Xeon).", "r²SCAN relaxation, 125 runs (167 atoms): 555 to 2,486 s each on 16 vCPUs (AMD EPYC, Intel Xeon).", "HSE06 single point, 4 runs (167 atoms): 668 to 1,699 s each on 16 vCPUs (AMD EPYC, Intel Xeon)."]}